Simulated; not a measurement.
{"formula": "C10H18N2O7", "space_group": "Pc", "property": "surface energy and band edges", "of": {"face": "(0 1 0)", "termination": "H (out of CHO), with O (out of CO) at 0.10 Å, HO (out of H2O) at 0.42 Å, H (out of H2O) at 0.72 Å, CH at 0.87 Å, C (out of CO) at 1.02 Å, CO (out of CHO) at 1.14 Å and C at 1.58 Å beneath it as cut"}, "method": {"name": "r²SCAN+rVV10 on a slab, with HSE06 for the band edges that are marked so", "program": "dft", "known_error": "In our tests on ten faces, ionisation energies were on average 0.4 eV off in HSE06 and 0.8 in r²SCAN, and up to 1.1 and 1.7 too low (MgO), and seven faces' affinities 0.3 and 0.4 eV off on average, and up to 0.9 and 1.2; the surface energy is untested."}, "notes": ["Layers, chains or molecules can stay where the learned potential left them, with forces under the limit, so the outer atoms' moves are unsure.", "The cut isn't flat, but goes round some atoms.", "The cut breaks no bond between nearest neighbours.", "The slab is bare and stoichiometric. A learned potential (PET-OMat) chose its cut and starting positions, from which r²SCAN+rVV10 relaxed it, with its middle held. A reconstruction may have been missed.", "The remaining notes are on the crystal's structure and ground state.", "The gap in r²SCAN+rVV10 is typically 20 to 30% too narrow, by our tests."], "caution": "Some of these results are doubtful; see the notes after them.", "values": {"surface_energy_J_per_m2": 0.26, "ionisation_energy_eV": 6.91, "electron_affinity_eV": 1.59, "ionisation_energy_hse06_eV": 7.79, "electron_affinity_hse06_eV": 1.1, "gap_at_face_eV": 5.32, "tensile_surface_stress_averaged_over_directions_N_per_m": -0.1, "outer_atoms_move_out_from_slab_middle_A": {"H": -0.01}}, "structure": {"cell": {"a": 7.043, "b": 8.059, "c": 10.266, "beta": 105.71}, "sites": [["C", "2a", 0, 0.0201, 0], ["C", "2a", 0.0964, 0.1317, 0.9198], ["C", "2a", 0.2493, 0.4444, 0.1336], ["C", "2a", 0.2821, 0.3743, 0.2753], ["C", "2a", 0.4901, 0.0973, 0.7612], ["C", "2a", 0.516, 0.2171, 0.4533], ["C", "2a", 0.6304, 0.4606, 0.3422], ["C", "2a", 0.6625, 0.1207, 0.8877], ["C", "2a", 0.7229, 0.152, 0.509], ["C", "2a", 0.7851, 0.4278, 0.2666], ["H", "2a", 0.0358, 0.2576, 0.91], ["H", "2a", 0.0817, 0.0963, 0.5235], ["H", "2a", 0.1575, 0.1217, 0.748], ["H", "2a", 0.1841, 0.268, 0.2721], ["H", "2a", 0.252, 0.1407, 0.9763], ["H", "2a", 0.2522, 0.4659, 0.3457], ["H", "2a", 0.4065, 0.1181, 0.4301], ["H", "2a", 0.4816, 0.2972, 0.5295], ["H", "2a", 0.5169, 0.2351, 0.2554], ["H", "2a", 0.5453, 0.4292, 0.8023], ["H", "2a", 0.6121, 0.1566, 0.9754], ["H", "2a", 0.7008, 0.4813, 0.4495], ["H", "2a", 0.7321, 0.0913, 0.6051], ["H", "2a", 0.7519, 0.2214, 0.8648], ["H", "2a", 0.7993, 0.0892, 0.3356], ["H", "2a", 0.8312, 0.2516, 0.5279], ["H", "2a", 0.9914, 0.0786, 0.0939], ["H", "2a", 0.9904, 0.4761, 0.6514], ["O", "2a", 0.0713, 0.0588, 0.7908], ["O", "2a", 0.0776, 0.4871, 0.5817], ["O", "2a", 0.3748, 0.4311, 0.0723], ["O", "2a", 0.3717, 0.2167, 0.7345], ["O", "2a", 0.4829, 0.0324, 0.1924], ["O", "2a", 0.8283, 0.2822, 0.2457], ["O", "2a", 0.8592, 0.4421, 0.7308], ["N", "2a", 0.4903, 0.3178, 0.3271], ["N", "2a", 0.7927, 0.0273, 0.4235]], "relaxed_in": "r²SCAN+rVV10", "starting_structure": "a measured one from the Crystallography Open Database", "slab": {"atoms": 222, "thickness_A": 24.2, "surface_cell": {"a": 7.04, "b": 10.27, "gamma": 74.3}}}, "ground_state": {"method": "r²SCAN+rVV10", "program": "dft", "energy_above_hull_meV_per_atom": 168, "magnetic_order": "none"}, "notes_on_the_results": {"notes": ["Those differ slightly, which adds to the error of any difference between the runs, and can by itself fail a check.", "Another cut of this face gives 0.34 J/m²."]}, "run_times": {"this_property": ["The learned potential PET-OMat, first guess at the structure, which DFT may not use (74 atoms): 50 s on 4 vCPUs (AMD EPYC).", "The learned potential PET-OMat, screening and relaxations of candidate slabs, 8 runs: from 10 s (at most 128 atoms) to 11 min (at most 200 atoms, 6 faces) on 16 vCPUs, summing to 32 min.", "r²SCAN+rVV10 relaxation in a fixed cell, 4 runs (6 k-points, cell with vacuum): from 62 s (148 atoms, 10 steps) to 2.2 min (222 atoms, 16 steps) on 16 vCPUs (AMD EPYC), summing to 6.9 min.", "r²SCAN+rVV10 single point, 15 runs: from 10 s (74 atoms, 18 k-points) to 9.4 min (222 atoms, 56 k-points, cell with vacuum) on 16 vCPUs (AMD EPYC), summing to 20 min.", "r²SCAN+rVV10 single point with band energies, 4 runs: from 9 s (74 atoms, 12 k-points, bands at 1 k-point) to 1.9 min (222 atoms, 6 k-points, bands at 17 k-points, cell with vacuum) on 16 vCPUs (AMD EPYC), summing to 3.9 min.", "HSE06 single point with band energies (74 atoms, 12 k-points, bands at 2 k-points): 39 s on 16 vCPUs (AMD EPYC).", "HSE06 single point, 2 runs (148 atoms, 4 k-points, cell with vacuum): 79 s to 1.7 min each on 16 vCPUs (AMD EPYC).", "r²SCAN+rVV10 single point (222 atoms, 6 k-points, cell with vacuum): 7.6 min on 16 vCPUs (AMD EPYC).", "r²SCAN+rVV10 single point (222 atoms, 40 k-points, cell with vacuum): 22 min on 32 vCPUs (AMD EPYC).", "Together these used 32 vCPU-hours.", "These runs were for 5 cuts of its faces together."]}}